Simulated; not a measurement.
{"formula": "Gd2AgAl3", "space_group": "R-3m", "property": "Mössbauer parameters", "of": {"nucleus": "155Gd"}, "method": {"name": "r²SCAN", "program": "dft", "known_error": "In our tests its isomer shifts missed 17 measured ones by 0.02 mm/s on average, of a range of 0.7."}, "notes": ["The parameters are for atoms at rest. Velocities are for the γ ray of 86.5 keV. The coupling is eQVzz, for the ground level's tabulated quadrupole moment Q of +1270 mb (Stone, IAEA, INDC(NDS)-0833, 2021).", "The isomer shift is against a source in SmPd₃, from the density at the nucleus by a straight line that is fitted to the measured shifts of 17 sites. Thirteen of those sites are in closely related silicides, and none is in an oxide. In our tests on three metals, Vzz was 0.4 to 1.6 times the measured one.", "Spin–orbit coupling is left out, which can move the gradients at and beside Gd. In our tests it moved some heavy elements' by next to nothing, and Bi's in Bi₂Se₃ by over half.", "The gradients are those of the magnetic state, whose order, uneven filling of the orbitals or slight distortion can give a site a gradient or an asymmetry that the structure's symmetry forbids.", "The remaining notes are on the crystal's structure and ground state.", "r²SCAN can choose the wrong magnetic order in a metal."], "structure": {"cell": {"a": 5.622, "c": 13.505}, "sites": [["Gd", "6c", 0, 0, 0.3774], ["Ag", "3a", 0, 0, 0], ["Al", "9d", 0.5, 0, 0.5]], "relaxed_in": "r²SCAN", "starting_structure": "a guess, made by putting other elements into another crystal's structure, and relaxing or resizing it with learned potentials"}, "values": {"sites": {"Gd": {"isomer_shift_mm_per_s": 0.37, "quadrupole_coupling_mm_per_s": 3.27, "Vzz_1e21_V_per_m2": 7.43, "asymmetry": 0, "Vzz_axis": "along c (towards a neighbouring Gd)"}}}, "ground_state": {"method": "r²SCAN", "program": "dft", "energy_above_hull_meV_per_atom": 0, "magnetic_order": "antiferromagnetic"}, "notes_on_the_results": {"notes": ["No hyperfine field is given, since in our tests at Eu and Gd its contact part was 3 to 8 times the whole measured field."]}, "run_times": {"this_property": ["r²SCAN single point with electric field gradients, 2 runs (12 atoms, spin-polarised): 25 s (392 k-points) and 47 s (864 k-points) on 16 vCPUs (Intel Xeon)."]}}